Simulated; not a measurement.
{"fragment": "BC", "formula": "BC", "face": "NiAl(110)", "about": "Part of a survey of atoms and small clusters of C, B, Si and P, some with N or O, which a precursor or co-reactant might leave in the thermal atomic layer deposition of NiAl on itself. The slab was cut from the crystal at rev-vdW-DF2's lattice (a = 2.881 Å), and is 6.2 Å thick, with its lowest 50% of atoms held and Al and Ni outermost. In rev-vdW-DF2 it had the lowest surface energy of 8 endings of 5 low-index faces that aren't polar, each in its smallest cell, at chemical potentials midway between those of the film's equilibria with its two neighbouring solids. In rev-vdW-DF2's tests of this slab with Cl, CO and an adatom, a finer k-mesh than the energies' moved an energy of adsorption by up to 0.02 eV (1.2%), a wider cell (where the site was the same) by 0.01 eV (1.1%), and more held layers by 0.04 eV (2.9%), where the percentages are of those energies' mean size.", "method": "Plane-wave PAW DFT. rev-vdW-DF2 made the structures and vibrations, from starts that learned potentials proposed, and r²SCAN+rVV10, optB88-vdW and RPBE are single points on those structures. optB88-vdW is close kin to rev-vdW-DF2, so their agreement shows little, and RPBE has no dispersion, so it binds large fragments too weakly. A star marks what is adsorbed. Each fragment is alone in its cell on a clean face, where a film that grows is crowded and rough. Energies are electronic, with no zero-point energy unless they say so. The slab is Al32Ni32, with its lowest 32 atoms held, in a cell of 0.94 nm² by 20 Å, with a dipole correction. Its k-mesh is 2×2 shifted for structures and 3×3 for energies, which are extrapolated from a Gaussian smearing of 0.2 eV. Each energy had a search for lower electronic states. rev-vdW-DF2's also tested for a magnet, and the other methods have spin only where it found one. Free molecules and solids were relaxed in rev-vdW-DF2 too, in cells and meshes of their own, and each method has one cutoff for them and the slab. Atoms count as bonded within 1.22 times the sum of their covalent radii plus 0.1 Å, and hollows of different stacking aren't told apart. Wavenumbers are with the slab held still, so by the reduced mass the stretch of a bond to one of its atoms is too low, by up to about half where that atom is much the lighter.", "search": "The learned potential PET-MAD relaxed 40 starts, which were made by docking it at random sites. It then tried 16 changes to the lowest. Another learned potential relaxed 48 more starts. DFT relaxed 4 of the proposed structures.", "known_errors": ["Against 9 binding energies of H, O and small molecules on Ru, Rh and Ir, derived from measurements, the mean absolute error was 0.33 eV (29% of the mean size) in rev-vdW-DF2, 0.49 (43%) in r²SCAN+rVV10, 0.33 (29%) in optB88-vdW and 0.29 (25%) in RPBE. In rev-vdW-DF2, all of them were too strong. RPBE's error is mostly that of NH₃ and two alkanes, which it binds too weakly or not at all. In rev-vdW-DF2, 7 differences between them of over 0.2 eV (0.61 on average) were 25% off, and 100% had the right sign. So rev-vdW-DF2 missed our pass mark (0.2 eV and 25%, with differences under 50% off and 85% right in sign). Trends between faces are barely tested. No measured case had a halogen, a precursor or a large ligand, or was on Mo or a compound.", "No measured case had B, Si, P, a bare cluster or a C–C scission, and the error in an energy of formation grows with each atom.", "A random 75 early fragments were searched again, about three times as hard and from another seed. In rev-vdW-DF2 that found a state over 0.1 eV lower (3% of a mean formation energy) in 6 of them, by at most 0.8 eV. The larger ones among them had had about 50 to 65 starts on PET-MAD, where later ones have 112."], "formation_energy_eV": {"reaction": "BH3(g) + CH4(g) → BC* + 3.5 H2(g)", "rev-vdW-DF2": 1.63, "r²SCAN+rVV10": 1.73, "optB88-vdW": 1.69, "RPBE": 2.22, "range": "0.59 eV, 32% of their mean size (0.10 eV without RPBE)", "signs": "agree"}, "in_rev-vdW-DF2": {"bonded": "B to 2 Al and 2 Ni; C to 2 Al and 1 Ni", "bonds_to_the_slab_Å": {"B1–Ni(s)": [1.99, 2.05], "B1–Al(s)": [2.19, 2.38], "C2–Ni(s)": [1.94], "C2–Al(s)": [2.01, 2.06]}, "own_bonds_Å": {"B1–C2": 1.46}, "bader_charge_e": -1.89, "bader_charges_e": {"B1": 0.28, "C2": -2.17}, "work_function_eV": {"clean": 4.89, "with_it": 5.04}, "d_band_centre_of_the_bonded_atoms_when_clean_eV": -1.53, "largest_move_of_a_slab_atom_Å": 0.43, "wavenumbers_cm-1": "349 410 435 485 492 1185", "poses_and_their_eV_above_it_on_the_structures_mesh": [["B to 2 Al and 2 Ni; C to 2 Al and 1 Ni", 0.0], ["B to 1 Al and 2 Ni; C to 1 Al and 2 Ni", 0.27], ["B to 2 Al and 1 Ni; C to 2 Al and 1 Ni", 0.38], ["B to 2 Al and 1 Ni; C to 2 Al and 2 Ni", 0.4]], "structure_Å": "B1 0.00 0.00 0.93; C2 -1.38 -0.45 1.13; Al(s) -1.52 1.29 0.02; Al(s) 1.89 -1.14 0.04; Ni(s) -0.58 -1.61 -0.20; Ni(s) 1.14 1.30 -0.04; Al(s) -3.04 -1.13 0.23"}, "run_times": ["a search for a fragment's poses with the learned potential PET-MAD (66 atoms): 90 s on 16 vCPUs (AMD EPYC).", "relaxations with a learned potential, and not DFT (66 atoms): 8 s on one shared H100.", "rev-vdW-DF2 relaxation of a slab, 5 runs (64 to 66 atoms): 23 to 39 s each on 16 vCPUs (AMD EPYC).", "rev-vdW-DF2 single point on a slab, with a search for lower electronic states, 3 runs (64 to 66 atoms): 11 to 213 s each on 16 vCPUs (AMD EPYC, Intel Xeon).", "r²SCAN+rVV10 single point on a slab, with a search for lower electronic states, 2 runs (64 to 66 atoms): 55 to 107 s each on 16 vCPUs (AMD EPYC, Intel Xeon).", "optB88-vdW single point on a slab, with a search for lower electronic states, 2 runs (64 to 66 atoms): 19 to 28 s each on 16 vCPUs (AMD EPYC).", "RPBE single point on a slab, with a search for lower electronic states, 2 runs (64 to 66 atoms): 16 to 48 s each on 16 vCPUs (AMD EPYC, Intel Xeon).", "rev-vdW-DF2 force constants of an adsorbate by finite differences in the DFT code (66 atoms): 149 s on 16 vCPUs (Intel Xeon)."]}